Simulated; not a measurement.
{"formula": "YVO4", "space_group": "I4_1/amd", "property": "the optical frequencies, with the atoms that move in each", "method": {"name": "lattice dynamics at Γ, starting from the crystal as relaxed in r²SCANh", "program": "our DFT code", "run_in": "r²SCANh", "as_run": ["Our DFT code calculated the vibrations at Γ by perturbation theory in r²SCANh, for the relaxed crystal. The force constants come from a coarser k-mesh than usual, and are corrected by the change that r²SCAN shows between the two."], "in_general": "The harmonic frequencies at the zone centre of the primitive cell are calculated in the ground state's own method and magnetic order, for a metal or an insulator. They leave out the longitudinal shift, anharmonicity and the rest of the zone, so they can't show that a crystal is stable. Against 15 or more crystals' measurements, r²SCAN's and HSE06's highest frequency was typically 2 or 3% off, more if soft. Our DFT code gives the force constants, or VASP the forces on displaced atoms, from which our own scripts take them. The scripts impose the crystal's symmetry and the acoustic sum rule, and find the modes."}, "notes": ["Our DFT code calculated the vibrations at Γ by perturbation theory in r²SCANh, for the relaxed crystal. The force constants come from a coarser k-mesh than usual, and are corrected by the change that r²SCAN shows between the two."], "values": {"lowest_optical_vibration_at_Γ_in_cm⁻¹": 95, "highest_vibration_at_Γ_without_the_longitudinal_shift_in_cm⁻¹": 934}, "structure": {"origin_choice": 2, "cell": {"a": 7.111, "c": 6.27}, "sites": [["Y", "4a", 0, 0.75, 0.125], ["V", "4b", 0, 0.25, 0.375], ["O", "16h", 0, 0.0663, 0.2018]], "relaxed_in": "r²SCANh", "starting_structure": "a measured one from the Crystallography Open Database"}, "notes_on_the_results": {"notes": ["Optical vibrations at Γ in cm⁻¹, each with the element that has the largest share of its kinetic energy: 95 (100% O), 140 (×2, 45% Y), 161 (86% Y), 167 (×2, 72% O), 184 (100% O), 200 (×2, 39% Y), 235 (52% Y), 260 (×2, 46% O), 266 (×2, 83% O), 268 (49% O), 271 (100% O), 317 (×2, 80% O), 356 (100% O), 389 (100% O), 398 (×2, 87% O), 460 (66% O), 463 (100% O), 498 (79% O), 804 (×2, 67% O), 832 (61% O), 840 (67% O), 861 (×2, 70% O), 917 (100% O), 934 (100% O). In a polar crystal these are the transverse frequencies.", "Each element's frequency in cm⁻¹, if one of its atoms moved in every primitive cell, all in step, with the other atoms held, as a root mean square over sites and directions: Y 187, V 525 and O 509. The root mean square of all the frequencies at Γ, with the three acoustic ones as zero, is 474 cm⁻¹."]}, "run_times": {"this_calculation": ["Our DFT code, r²SCANh DFPT Γ-point phonons with their ground state (12 atoms, 45 k-points): 7.5 min on 16 vCPUs (AMD EPYC).", "Our DFT code, r²SCAN DFPT Γ-point phonons with their ground state, 2 runs (12 atoms): 38 s (45 k-points) and 54 s (4×4×4 k-mesh) on 16 vCPUs (AMD EPYC).", "Together these used 2.4 vCPU-hours."]}}